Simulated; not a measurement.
{"formula": "VFePt2", "space_group": "P4/mmm", "property": "electric field gradients and quadrupole couplings", "method": {"name": "r²SCAN", "program": "dft", "known_error": "These runs use the DFT code's usual PAW data, as the ground state did."}, "notes": ["The gradients are for atoms at rest. Vzz is the tensor's principal value of largest size. A coupling is the size of eQVzz/h, for the isotope's tabulated quadrupole moment Q (Stone, IAEA, INDC(NDS)-0833, 2021).", "Spin–orbit coupling is left out, which can move the gradients at and beside Pt. In our tests it moved some heavy elements' by next to nothing, and Bi's in Bi₂Se₃ by over half.", "We haven't compared a gradient at Pt with measurement, so the known error doesn't cover it.", "The gradients are those of the magnetic state, whose order, uneven filling of the orbitals or slight distortion can give a site a gradient or an asymmetry that the structure's symmetry forbids. Where it makes a site's atoms differ, the largest is given. An NQR line leaves out the hyperfine field of that order, which would split it.", "The remaining notes are on the crystal's structure and ground state.", "r²SCAN puts the magnetic metals Cr, Fe and Co too low in energy beside many of their compounds, so one that has been made can seem unstable, most of all where that element is among its competing phases.", "r²SCAN can give a metal moments that are too large, or that the real one lacks, and can choose the wrong order."], "caution": "Some of these results are doubtful; see the notes after them.", "structure": {"cell": {"a": 2.712, "c": 7.587}, "sites": [["V", "1a", 0, 0, 0], ["Fe", "1b", 0, 0, 0.5], ["Pt", "2h", 0.5, 0.5, 0.2464]], "relaxed_in": "r²SCAN", "starting_structure": "a calculated one from the Alexandria database"}, "values": {"sites": {"V": {"Vzz_1e21_V_per_m2": 1.92, "asymmetry": 0.0, "isotope": "51V", "quadrupole_coupling_size_MHz": 2.42, "highest_NQR_line_MHz": 0.518}, "Fe": {"Vzz_1e21_V_per_m2": 4.78, "asymmetry": 0.0}, "Pt": {"Vzz_1e21_V_per_m2": 3.08, "asymmetry": 0.0, "Vzz_axis": "along c"}}}, "ground_state": {"method": "r²SCAN", "program": "dft", "energy_above_hull_meV_per_atom": 59, "magnetic_order": "antiferromagnetic"}, "notes_on_the_results": {"notes": ["At Pt, a coarser mesh of k-points changes the gradient by 5%.", "By Löwdin's projections in the DFT code, Pt's d orbitals hold 8.94 electrons, and dxy + dx²−y² − (dxz + dyz)/2 − dz² is −0.03, with z along the axis of Vzz. These counts move charge from anions to cations, so they compare only between sites with like neighbours, and to about 0.03 electron. A positive imbalance makes Vzz more positive, but uneven p orbitals, which aren't counted, often outweigh it.", "The gradient at Pt is what is left of large parts that cancel.", "At V and Fe, a coarser mesh of k-points may change the gradient by up to a quarter, or by 0.04 × 10²¹ V/m² where it is small.", "The remaining notes are on the crystal's structure and ground state.", "The crystal lies 59 meV per atom above another structure of this formula, one built by analogy with a form of VNiPt₂, in space group Pmmn."]}, "run_times": {"this_property": ["r²SCAN single point with electric field gradients (8 atoms, 3,528 k-points, spin-polarised): 39 s on 16 vCPUs (Intel Xeon).", "r²SCAN single point with electric field gradients on a coarser k-mesh as a check (8 atoms, 1,734 k-points, spin-polarised): 3.3 min on 4 vCPUs (Intel Xeon).", "r²SCAN single point (8 atoms, 1,944 k-points, spin-polarised): 29 s on 16 vCPUs (Intel Xeon).", "Together these used 31 vCPU-minutes."]}}